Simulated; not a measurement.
{"formula": "BaMg2Tl2", "space_group": "I4/mmm", "property": "relaxed structure and formation energy", "method": {"name": "r²SCAN", "program": "our DFT code", "known_error": "On alloys and other crystals with few anions or none in our tests, it missed measured formation enthalpies by 0.05 eV per atom and volumes by 1.5% on average. Its competing phases and elements may have used any of our builds. Put on one zero, their energies agreed within 0.13 meV per atom in nine of ten, but about one magnetic run in fifty ended in another state."}, "notes": ["A learned potential took the relaxation's first steps, and DFT finished it. No distortion of lower symmetry was looked for, except any that an order of spins or orbitals brings, so the crystal may be unstable against one.", "The values with spin–orbit coupling rest on a further run, with no atom moved. All the others leave it out. In our tests on six compounds, our DFT code and VASP differed by 0.01 eV per atom on average in the coupling's effect on the formation energy.", "The hull is built from a list of measured and predicted phases of these elements, in the same method. Most of those were relaxed by a learned potential and then loosely by DFT, which in a few left the potential's cell as it was.", "Without spin–orbit coupling, which lowers free atoms of Tl, Pb, Bi and Po, the cohesive energy is too high.", "The states at the Fermi level are averaged over about 0.1 eV.", "The formation energy is relative to bcc Ba, hcp Mg and hcp Tl.", "Our list of phases has no other structure of this formula, so none was compared."], "structure": {"cell": {"a": 4.89, "c": 12.623}, "sites": [["Ba", "2a", 0, 0, 0], ["Mg", "4d", 0, 0.5, 0.25], ["Tl", "4e", 0, 0, 0.3806]], "relaxed_in": "r²SCAN", "before_relaxation": {"source": "a calculated one from the Open Quantum Materials Database", "space_group": "I4/mmm", "cell": {"a": 4.92, "c": 12.726}, "sites": [["Ba", "2a", 0, 0, 0], ["Mg", "4d", 0, 0.5, 0.25], ["Tl", "4e", 0, 0, 0.3807]]}}, "values": {"formation_energy_eV_per_atom": -0.354, "energy_above_hull_meV_per_atom": 0, "cohesive_energy_eV_per_atom": 2.28, "band_gap_eV": 0.0, "states_at_fermi_level_per_eV_per_atom": 0.45, "unenhanced_sommerfeld_coefficient_mJ_per_K2_per_mol_of_atoms": 1.06, "density_g_per_cm3": 6.54, "volume_Å3_per_atom": 30.18, "magnetic_order": "none", "formation_energy_with_spin_orbit_eV_per_atom": -0.406, "band_gap_with_spin_orbit_eV": 0.0, "states_at_fermi_level_with_spin_orbit_per_eV_per_atom": 0.49, "dimensions_of_bonding": 3, "is_polar": false, "nearest_neighbours_Å": {"Mg–Tl": 2.95, "Ba–Tl": 3.77}, "neighbours": {"Ba": "8 Tl at 3.77 Å and 8 Mg at 3.99 Å", "Mg": "4 Tl at 2.95 Å, 4 Mg at 3.46 Å and 4 Ba at 3.99 Å [distorted cuboctahedron]", "Tl": "4 Mg at 2.95 Å, 1 Tl at 3.01 Å and 4 Ba at 3.77 Å"}, "lowest_mixture_of_other_formulas": [{"formula": "BaMg3Tl2", "space_group": "C2/m", "share_of_atoms": 0.8, "formation_energy_eV_per_atom": -0.283, "structure_is_from": "Alexandria"}, {"formula": "BaTl2", "space_group": "P6_3/mmc", "share_of_atoms": 0.2, "formation_energy_eV_per_atom": -0.514, "structure_is_from": "the Materials Project"}], "energy_above_that_mixture_meV_per_atom": -24}, "notes_on_the_results": {"notes": ["The relaxed crystal is itself among the listed phases, one from OQMD.", "No moments survive from a start with parallel spins."]}, "run_times": {"relaxation_and_ground_state": ["The learned potential PET-MAD, first guess at the structure, which DFT may not use (5 atoms): 11 s on 4 vCPUs (AMD EPYC).", "Our DFT code, r²SCAN single point, 4 runs (5 atoms): from 3 s (200 k-points, light settings) to 6 s (200 k-points, spin-polarised, light settings) on 4 vCPUs (AMD EPYC), summing to 20 s.", "Our DFT code, r²SCAN relaxation (5 atoms, 243 k-points, 5 steps): 6 s on 4 vCPUs (AMD EPYC).", "Our DFT code, r²SCAN single point with band energies (5 atoms, 288 k-points, bands at 153 k-points): 6 s on 4 vCPUs (AMD EPYC).", "Our DFT code, r²SCAN single point with density of states (5 atoms, 147 k-points, 1,176-point k-mesh for the density of states): 9 s on 4 vCPUs (AMD EPYC).", "Our DFT code, r²SCAN+SOC single point with density of states (5 atoms, 147 k-points, 1,176-point k-mesh for the density of states): 8 s on 16 vCPUs (Intel Xeon).", "Together these used 5.6 vCPU-minutes."]}}